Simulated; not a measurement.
{"material": "amorphous Ti₀.₉P₀.₁O₂.₀₅ on InP", "family": "amorphous insulators on silicon, germanium and other cubic channels", "design": {"channel": "InP", "host": "Ti", "guest": "P", "share": 0.1, "nitrogen": 0}, "what": "one periodic stack of amorphous Ti₀.₉P₀.₁O₂.₀₅ and InP(001), with two interfaces", "formula": "In48Ti40O102P44", "method": "A stack is periodic, with two abrupt interfaces on InP(001), and has no native oxide, interlayer, hydrogen or fixed charge. Both of the channel's faces end in In. The insulator has just enough extra anions to take the electrons of the faces' cut bonds. The insulator was melted and quenched between the faces by the learned potential PET-MAD, with every mass set to 25 u, under restraints that keep the channel whole, its back bonds free of anions, the anions apart and the film unpolarised. Then r²SCAN relaxed it for up to about eight steps at one k-point, with the channel's inner planes held, and lined up the two sides by the potentials at their atoms. The insulator's edges are medians over 6 cells of the glass alone, which PET-MAD quenched and r²SCAN relaxed. They are from PBE0 with 1/ε∞ of exact exchange, in one snapshot of PET-MAD's zero-point and 300 K vibrations. The channel's edges are HSE06's at r²SCAN's lattice, with the valence edge raised as spin–orbit coupling raises r²SCAN's. The code is our DFT code, but for the channel's lattice and spin–orbit shift and the glass's ε∞, which are VASP's.", "check_against_measurements": {"summary": "This method failed its check, against internal photoemission from one group on 12 channels and photoemission from seven groups on silicon. Between channels, a change in the insulator's conduction edge over the channel's valence edge was 0.68 eV off (root mean square), where 0.5 was allowed and predicting no change gives 0.70. A change of insulator was 0.69 eV off for electrons, against 0.64, and 0.87 for holes, against 0.92. Without silica, both were about twice as far off as predicting no change. Against internal photoemission, the conduction edges of insulators other than silica lay 0.5 eV too low on silicon, on average, and 0.5 eV too high on germanium. Barriers for holes were 0.7 eV too high on average, and Al₂O₃'s and HfO₂'s on silicon 0.9 to 2.3 eV too high. Nine of the alloy channels weren't compared, SiGe among them. The channel's gap, which the barrier for electrons subtracts, is unchecked, as are the density, the permittivity and the bonds.", "properties": {}}, "caveats": ["The potential feels no long-range field, and it sets where the ions near the interface end up, and so the interface's dipole. Melting eight pairs again in r²SCAN moved their mean barriers by up to 0.7 eV, and the standard errors leave that out.", "A stack has a gap if r²SCAN gives it over 0.3 eV at its one k-point. The others are averaged in, and the mean is unsound if they are the majority.", "By our own rule, a cell is partly crystallised if its cations' strongest Bragg peak is over half a perfect crystal's. Glassy ones have 0.15 to 0.4 of it, and some lie between.", "The hybrid's gaps of these glasses can miss those of real films by about 2 eV either way. Silica's is 9.9 eV against a measured 8.9 (Afanas'ev and Stesmans, 2000)."], "this_stack": {"electron_barrier_ev": 1.465, "hole_barrier_ev": 2.317, "r2scan_gap_at_one_k_point_ev": 1.745}, "mean_of_all_stacks": {"electron_barrier_ev": 1.462, "hole_barrier_ev": 2.32, "percent_with_a_gap": 100.0}, "partly_crystallised": false, "strongest_bragg_peak_of_the_cations": 0.273, "mean_atom_of_the_channel_faces": {"bonds_to_insulator_anions": 2.5, "bonds_to_insulator_cations": 0.312, "bonds_along_the_face": 0.0, "share_with_under_four_bonds": 0.0}, "largest_force_left_ev_angstrom": 0.149, "quench_ps": 13.8, "structure_from_learned_potential": {"lattice_angstrom": [[11.81, 0.0, 0.0], [0.0, 11.81, 0.0], [0.0, 0.0, 31.852]], "sites_fractional": [["In", 0.9926, 0.9675, 0.4665], ["In", 0.2626, 0.2511, 0.4649], ["In", 0.0215, 0.529, 0.4617], ["In", 0.2472, 0.7488, 0.4663], ["In", 0.4543, 0.982, 0.4698], ["In", 0.7582, 0.2571, 0.4539], ["In", 0.5342, 0.523, 0.4684], ["In", 0.7431, 0.754, 0.4511], ["P", 0.1357, 0.3838, 0.4182], ["P", 0.3741, 0.1228, 0.4151], ["P", 0.1266, 0.8686, 0.4158], ["P", 0.3803, 0.6252, 0.4218], ["P", 0.6248, 0.3881, 0.4147], ["P", 0.8873, 0.1153, 0.42], ["P", 0.6095, 0.8915, 0.4188], ["P", 0.8789, 0.626, 0.4119], ["In", 0.0073, 0.2533, 0.3729], ["In", 0.248, 0.9999, 0.3702], ["In", 0.0029, 0.7528, 0.3681], ["In", 0.2571, 0.5062, 0.3711], ["In", 0.501, 0.2513, 0.3715], ["In", 0.7497, 0.0038, 0.3719], ["In", 0.4981, 0.7514, 0.3721], ["In", 0.7516, 0.5018, 0.368], ["P", 0.125, 0.125, 0.3244], ["P", 0.375, 0.375, 0.3244], ["P", 0.125, 0.625, 0.3244], ["P", 0.375, 0.875, 0.3244], ["P", 0.625, 0.125, 0.3244], ["P", 0.875, 0.375, 0.3244], ["P", 0.625, 0.625, 0.3244], ["P", 0.875, 0.875, 0.3244], ["In", 0.0, 0.0, 0.2781], ["In", 0.25, 0.25, 0.2781], ["In", 0.0, 0.5, 0.2781], ["In", 0.25, 0.75, 0.2781], ["In", 0.5, 0.0, 0.2781], ["In", 0.75, 0.25, 0.2781], ["In", 0.5, 0.5, 0.2781], ["In", 0.75, 0.75, 0.2781], ["P", 0.125, 0.375, 0.2317], ["P", 0.375, 0.125, 0.2317], ["P", 0.125, 0.875, 0.2317], ["P", 0.375, 0.625, 0.2317], ["P", 0.625, 0.375, 0.2317], ["P", 0.875, 0.125, 0.2317], ["P", 0.625, 0.875, 0.2317], ["P", 0.875, 0.625, 0.2317], ["In", 0.0, 0.25, 0.1854], ["In", 0.25, 0.0, 0.1854], ["In", 0.0, 0.75, 0.1854], ["In", 0.25, 0.5, 0.1854], ["In", 0.5, 0.25, 0.1854], ["In", 0.75, 0.0, 0.1854], ["In", 0.5, 0.75, 0.1854], ["In", 0.75, 0.5, 0.1854], ["P", 0.125, 0.125, 0.139], ["P", 0.375, 0.375, 0.139], ["P", 0.125, 0.625, 0.139], ["P", 0.375, 0.875, 0.139], ["P", 0.625, 0.125, 0.139], ["P", 0.875, 0.375, 0.139], ["P", 0.625, 0.625, 0.139], ["P", 0.875, 0.875, 0.139], ["In", 0.9982, 0.0027, 0.0915], ["In", 0.2419, 0.2572, 0.0923], ["In", 0.0002, 0.5006, 0.0919], ["In", 0.2548, 0.743, 0.0942], ["In", 0.5094, 0.9932, 0.0915], ["In", 0.7534, 0.243, 0.0915], ["In", 0.498, 0.5001, 0.0939], ["In", 0.7428, 0.7584, 0.0927], ["P", 0.1391, 0.3969, 0.0439], ["P", 0.371, 0.1214, 0.0509], ["P", 0.1208, 0.8624, 0.0509], ["P", 0.3715, 0.6179, 0.0465], ["P", 0.618, 0.3666, 0.0496], ["P", 0.8835, 0.1291, 0.0394], ["P", 0.6446, 0.8908, 0.0416], ["P", 0.8587, 0.6201, 0.0495], ["In", 0.9957, 0.2873, 0.0026], ["In", 0.2583, 0.9798, 0.0097], ["In", 0.9901, 0.7425, 0.0069], ["In", 0.2572, 0.5322, 0.9827], ["In", 0.4653, 0.2697, 0.0072], ["In", 0.8179, 0.0291, 0.9711], ["In", 0.5127, 0.7455, 0.0116], ["In", 0.7299, 0.4926, 0.0017], ["Ti", 0.3449, 0.8312, 0.9313], ["O", 0.6089, 0.126, 0.8826], ["O", 0.0754, 0.2482, 0.9432], ["O", 0.2772, 0.9497, 0.671], ["O", 0.1754, 0.6184, 0.7669], ["Ti", 0.9954, 0.1779, 0.697], ["O", 0.4974, 0.9527, 0.6652], ["O", 0.6091, 0.4531, 0.8164], ["Ti", 0.1096, 0.6137, 0.5582], ["O", 0.808, 0.2369, 0.7889], ["Ti", 0.8685, 0.6471, 0.6991], ["O", 0.9848, 0.0958, 0.8003], ["Ti", 0.6394, 0.2637, 0.9227], ["O", 0.9842, 0.0318, 0.7169], ["O", 0.2662, 0.7681, 0.7105], ["O", 0.6128, 0.1594, 0.792], ["O", 0.3398, 0.5335, 0.8301], ["O", 0.0233, 0.4655, 0.9031], ["O", 0.9502, 0.8496, 0.787], ["O", 0.803, 0.4963, 0.6846], ["Ti", 0.8826, 0.7421, 0.5341], ["Ti", 0.3517, 0.318, 0.9201], ["P", 0.103, 0.3506, 0.536], ["Ti", 0.7059, 0.1689, 0.8373], ["O", 0.4805, 0.3031, 0.5783], ["O", 0.0842, 0.9589, 0.5204], ["O", 0.3303, 0.6727, 0.9437], ["O", 0.4935, 0.7317, 0.5598], ["O", 0.5012, 0.7801, 0.7196], ["O", 0.7707, 0.0235, 0.755], ["O", 0.4022, 0.7627, 0.8774], ["O", 0.9977, 0.243, 0.8554], ["O", 0.8727, 0.8417, 0.4892], ["O", 0.9262, 0.8665, 0.9646], ["O", 0.6679, 0.3242, 0.7234], ["Ti", 0.6943, 0.1544, 0.7434], ["O", 0.4618, 0.9439, 0.9225], ["O", 0.2352, 0.2844, 0.8821], ["Ti", 0.7472, 0.449, 0.8387], ["O", 0.7885, 0.5872, 0.8043], ["Ti", 0.5346, 0.2003, 0.5206], ["O", 0.753, 0.7156, 0.7268], ["O", 0.9885, 0.7707, 0.9017], ["O", 0.029, 0.9319, 0.8586], ["O", 0.1951, 0.6554, 0.8649], ["O", 0.4816, 0.0628, 0.5266], ["Ti", 0.0469, 0.9133, 0.9197], ["O", 0.1976, 0.8741, 0.9306], ["O", 0.226, 0.3931, 0.5447], ["O", 0.8254, 0.1922, 0.7], ["O", 0.5656, 0.5519, 0.7327], ["Ti", 0.4602, 0.429, 0.829], ["O", 0.2448, 0.6785, 0.5686], ["O", 0.2306, 0.5446, 0.6831], ["O", 0.3946, 0.1405, 0.661], ["O", 0.7227, 0.9182, 0.9319], ["O", 0.725, 0.3029, 0.8677], ["Ti", 0.6039, 0.6965, 0.7466], ["O", 0.9344, 0.0392, 0.9197], ["O", 0.1294, 0.6416, 0.4961], ["O", 0.1133, 0.1451, 0.6625], ["O", 0.6114, 0.1801, 0.474], ["Ti", 0.8155, 0.4681, 0.5284], ["O", 0.5687, 0.1156, 0.7086], ["O", 0.8441, 0.6484, 0.9453], ["O", 0.7482, 0.5251, 0.8849], ["O", 0.8261, 0.6679, 0.6433], ["O", 0.0247, 0.2619, 0.7448], ["Ti", 0.9186, 0.9887, 0.7647], ["Ti", 0.9683, 0.0812, 0.864], ["P", 0.5093, 0.0798, 0.6676], ["O", 0.2579, 0.1127, 0.5042], ["O", 0.9076, 0.4268, 0.8121], ["P", 0.9094, 0.5522, 0.7939], ["O", 0.1315, 0.08, 0.898], ["O", 0.6253, 0.5772, 0.6012], ["O", 0.4944, 0.2387, 0.9438], ["Ti", 0.5299, 0.4052, 0.7328], ["O", 0.6702, 0.2176, 0.5558], ["O", 0.122, 0.0568, 0.975], ["Ti", 0.3299, 0.6076, 0.8884], ["Ti", 0.6186, 0.65, 0.5479], ["O", 0.5033, 0.5699, 0.8847], ["O", 0.0374, 0.4633, 0.527], ["O", 0.1287, 0.4213, 0.8258], ["O", 0.0168, 0.6991, 0.6966], ["O", 0.667, 0.4913, 0.5234], ["O", 0.7447, 0.7396, 0.557], ["O", 0.57, 0.7072, 0.8035], ["O", 0.0992, 0.2701, 0.4999], ["O", 0.411, 0.3099, 0.5017], ["Ti", 0.1616, 0.6615, 0.7127], ["Ti", 0.2286, 0.9938, 0.5331], ["O", 0.3718, 0.5003, 0.6049], ["O", 0.4536, 0.3394, 0.8746], ["Ti", 0.5947, 0.9763, 0.9004], ["Ti", 0.3864, 0.6585, 0.5903], ["Ti", 0.9608, 0.7879, 0.8398], ["O", 0.3894, 0.7341, 0.6383], ["O", 0.0072, 0.723, 0.5672], ["Ti", 0.6124, 0.2569, 0.6035], ["O", 0.8527, 0.3594, 0.4924], ["O", 0.8178, 0.0703, 0.8508], ["Ti", 0.9605, 0.5389, 0.9453], ["Ti", 0.386, 0.4049, 0.5495], ["O", 0.2792, 0.1747, 0.9468], ["O", 0.9563, 0.329, 0.663], ["O", 0.4428, 0.5302, 0.5275], ["O", 0.4397, 0.3932, 0.6868], ["Ti", 0.1022, 0.3509, 0.8755], ["O", 0.4389, 0.367, 0.7768], ["O", 0.8453, 0.4774, 0.585], ["O", 0.3555, 0.3808, 0.977], ["O", 0.8203, 0.7971, 0.858], ["O", 0.3211, 0.8846, 0.4989], ["Ti", 0.7895, 0.3395, 0.6828], ["O", 0.5879, 0.8958, 0.8535], ["O", 0.2435, 0.0345, 0.5898], ["O", 0.0534, 0.2983, 0.5763], ["O", 0.0864, 0.5171, 0.6059], ["O", 0.7259, 0.181, 0.9545], ["O", 0.7065, 0.353, 0.6349], ["O", 0.6061, 0.617, 0.9763], ["O", 0.9945, 0.626, 0.8203], ["Ti", 0.5509, 0.7461, 0.8571], ["Ti", 0.1828, 0.5647, 0.8187], ["O", 0.3737, 0.8543, 0.9882], ["Ti", 0.6245, 0.5674, 0.92], ["O", 0.8967, 0.4262, 0.9779], ["Ti", 0.8162, 0.7844, 0.9166], ["Ti", 0.758, 0.5396, 0.6261], ["Ti", 0.3191, 0.4458, 0.6569], ["O", 0.2814, 0.4744, 0.9148], ["O", 0.6583, 0.7213, 0.9024], ["Ti", 0.2489, 0.0745, 0.6445], ["Ti", 0.9556, 0.2588, 0.7952], ["P", 0.1551, 0.1425, 0.9396], ["O", 0.8765, 0.6063, 0.5066], ["O", 0.589, 0.1234, 0.6319], ["O", 0.6175, 0.6746, 0.4868], ["O", 0.0794, 0.6027, 0.9749], ["O", 0.6515, 0.4163, 0.9438], ["O", 0.2155, 0.3402, 0.6423], ["Ti", 0.3873, 0.8314, 0.6827], ["O", 0.9363, 0.5513, 0.7478], ["Ti", 0.0711, 0.3772, 0.627]]}, "structure_after_r2scan": {"lattice_angstrom": [[11.81, 0.0, 0.0], [0.0, 11.81, 0.0], [0.0, 0.0, 31.852]], "sites_fractional": [["In", 0.9919, 0.9658, 0.4672], ["In", 0.2606, 0.2468, 0.465], ["In", 0.0196, 0.5249, 0.4628], ["In", 0.2446, 0.7454, 0.4669], ["In", 0.4513, 0.9794, 0.47], ["In", 0.7572, 0.2565, 0.4536], ["In", 0.5356, 0.5256, 0.4693], ["In", 0.7443, 0.7541, 0.4524], ["P", 0.1368, 0.3832, 0.4188], ["P", 0.3741, 0.1208, 0.4152], ["P", 0.1255, 0.8673, 0.4163], ["P", 0.3813, 0.6255, 0.4224], ["P", 0.6235, 0.3884, 0.4154], ["P", 0.8879, 0.115, 0.4205], ["P", 0.6104, 0.8915, 0.4198], ["P", 0.8783, 0.6245, 0.4134], ["In", 0.0075, 0.2533, 0.3731], ["In", 0.2473, 0.9987, 0.3703], ["In", 0.0013, 0.7509, 0.3686], ["In", 0.2577, 0.5065, 0.3714], ["In", 0.5008, 0.2503, 0.3717], ["In", 0.7497, 0.0033, 0.3722], ["In", 0.4994, 0.752, 0.3724], ["In", 0.7514, 0.5018, 0.3684], ["P", 0.125, 0.125, 0.3244], ["P", 0.375, 0.375, 0.3244], ["P", 0.125, 0.625, 0.3244], ["P", 0.375, 0.875, 0.3244], ["P", 0.625, 0.125, 0.3244], ["P", 0.875, 0.375, 0.3244], ["P", 0.625, 0.625, 0.3244], ["P", 0.875, 0.875, 0.3244], ["In", 0.0, 0.0, 0.2781], ["In", 0.25, 0.25, 0.2781], ["In", 0.0, 0.5, 0.2781], ["In", 0.25, 0.75, 0.2781], ["In", 0.5, 0.0, 0.2781], ["In", 0.75, 0.25, 0.2781], ["In", 0.5, 0.5, 0.2781], ["In", 0.75, 0.75, 0.2781], ["P", 0.125, 0.375, 0.2317], ["P", 0.375, 0.125, 0.2317], ["P", 0.125, 0.875, 0.2317], ["P", 0.375, 0.625, 0.2317], ["P", 0.625, 0.375, 0.2317], ["P", 0.875, 0.125, 0.2317], ["P", 0.625, 0.875, 0.2317], ["P", 0.875, 0.625, 0.2317], ["In", 0.0, 0.25, 0.1854], ["In", 0.25, 0.0, 0.1854], ["In", 0.0, 0.75, 0.1854], ["In", 0.25, 0.5, 0.1854], ["In", 0.5, 0.25, 0.1854], ["In", 0.75, 0.0, 0.1854], ["In", 0.5, 0.75, 0.1854], ["In", 0.75, 0.5, 0.1854], ["P", 0.125, 0.125, 0.139], ["P", 0.375, 0.375, 0.139], ["P", 0.125, 0.625, 0.139], ["P", 0.375, 0.875, 0.139], ["P", 0.625, 0.125, 0.139], ["P", 0.875, 0.375, 0.139], ["P", 0.625, 0.625, 0.139], ["P", 0.875, 0.875, 0.139], ["In", 0.9988, 0.0025, 0.0916], ["In", 0.2427, 0.2566, 0.0921], ["In", 0.0003, 0.5003, 0.0918], ["In", 0.2553, 0.7431, 0.0941], ["In", 0.5099, 0.9922, 0.0915], ["In", 0.7539, 0.2427, 0.0915], ["In", 0.4993, 0.499, 0.0938], ["In", 0.7425, 0.7592, 0.0922], ["P", 0.14, 0.3971, 0.0433], ["P", 0.3704, 0.1193, 0.0507], ["P", 0.1225, 0.8637, 0.0505], ["P", 0.3728, 0.6177, 0.0463], ["P", 0.6203, 0.367, 0.049], ["P", 0.884, 0.1288, 0.0392], ["P", 0.6459, 0.893, 0.0402], ["P", 0.858, 0.6192, 0.0493], ["In", 0.9962, 0.2864, 0.0023], ["In", 0.2565, 0.9821, 0.0081], ["In", 0.9922, 0.7411, 0.0078], ["In", 0.2593, 0.5297, 0.9837], ["In", 0.4685, 0.2664, 0.0079], ["In", 0.8175, 0.0254, 0.9721], ["In", 0.5129, 0.7462, 0.0111], ["In", 0.7309, 0.4935, 0.0005], ["Ti", 0.3447, 0.8307, 0.9318], ["O", 0.6077, 0.1247, 0.8826], ["O", 0.0754, 0.2494, 0.942], ["O", 0.2766, 0.9423, 0.6693], ["O", 0.1768, 0.6155, 0.768], ["Ti", 0.995, 0.1728, 0.6968], ["O", 0.497, 0.948, 0.6659], ["O", 0.6083, 0.4484, 0.8145], ["Ti", 0.1097, 0.6079, 0.5588], ["O", 0.8079, 0.2321, 0.7881], ["Ti", 0.8727, 0.6417, 0.6996], ["O", 0.9849, 0.0916, 0.8006], ["Ti", 0.6394, 0.2615, 0.9226], ["O", 0.9834, 0.0272, 0.7174], ["O", 0.2692, 0.769, 0.7138], ["O", 0.6121, 0.1555, 0.7921], ["O", 0.3385, 0.5309, 0.831], ["O", 0.0246, 0.4655, 0.9029], ["O", 0.9509, 0.8457, 0.7873], ["O", 0.8055, 0.4905, 0.6861], ["Ti", 0.8847, 0.7423, 0.5358], ["Ti", 0.3534, 0.3168, 0.921], ["P", 0.1032, 0.3478, 0.5372], ["Ti", 0.7051, 0.1658, 0.8377], ["O", 0.4846, 0.2984, 0.579], ["O", 0.0836, 0.9508, 0.5211], ["O", 0.3326, 0.6737, 0.9439], ["O", 0.4936, 0.7234, 0.5615], ["O", 0.5058, 0.7755, 0.7196], ["O", 0.7697, 0.0176, 0.7554], ["O", 0.4019, 0.7624, 0.8772], ["O", 0.9954, 0.2397, 0.8552], ["O", 0.8738, 0.8396, 0.4903], ["O", 0.9252, 0.8621, 0.9643], ["O", 0.6667, 0.3193, 0.7246], ["Ti", 0.6937, 0.1486, 0.7439], ["O", 0.4643, 0.9413, 0.9228], ["O", 0.2353, 0.2893, 0.8831], ["Ti", 0.746, 0.4456, 0.8378], ["O", 0.7891, 0.5825, 0.8029], ["Ti", 0.5346, 0.1949, 0.5215], ["O", 0.7563, 0.7105, 0.7268], ["O", 0.9871, 0.7666, 0.9016], ["O", 0.0284, 0.9283, 0.8591], ["O", 0.1938, 0.6524, 0.8656], ["O", 0.4826, 0.0577, 0.527], ["Ti", 0.0451, 0.9107, 0.92], ["O", 0.1963, 0.8752, 0.9317], ["O", 0.2252, 0.3925, 0.5458], ["O", 0.824, 0.1868, 0.7004], ["O", 0.5674, 0.5475, 0.7336], ["Ti", 0.4599, 0.4273, 0.83], ["O", 0.2458, 0.6716, 0.5699], ["O", 0.2365, 0.5467, 0.684], ["O", 0.3933, 0.1351, 0.6611], ["O", 0.7235, 0.9151, 0.9316], ["O", 0.7246, 0.3007, 0.8673], ["Ti", 0.6075, 0.6923, 0.7469], ["O", 0.934, 0.0353, 0.9197], ["O", 0.1292, 0.6362, 0.4973], ["O", 0.1138, 0.14, 0.6627], ["O", 0.6115, 0.1794, 0.4749], ["Ti", 0.8176, 0.4674, 0.5289], ["O", 0.5667, 0.1112, 0.709], ["O", 0.8405, 0.6435, 0.9448], ["O", 0.7456, 0.5238, 0.8832], ["O", 0.8331, 0.6592, 0.6437], ["O", 0.0251, 0.2558, 0.7446], ["Ti", 0.918, 0.9845, 0.7652], ["Ti", 0.9688, 0.0777, 0.8641], ["P", 0.5082, 0.0752, 0.6679], ["O", 0.255, 0.1034, 0.5022], ["O", 0.9071, 0.422, 0.8121], ["P", 0.9105, 0.547, 0.7938], ["O", 0.1301, 0.0808, 0.8971], ["O", 0.6307, 0.5738, 0.6023], ["O", 0.4954, 0.2359, 0.9443], ["Ti", 0.5296, 0.4012, 0.7352], ["O", 0.6726, 0.2088, 0.5567], ["O", 0.1182, 0.0585, 0.9743], ["Ti", 0.3313, 0.608, 0.8885], ["Ti", 0.6241, 0.6504, 0.5496], ["O", 0.5031, 0.5689, 0.8833], ["O", 0.0357, 0.4596, 0.5284], ["O", 0.127, 0.4171, 0.8259], ["O", 0.0205, 0.6963, 0.6975], ["O", 0.6691, 0.4924, 0.5246], ["O", 0.7467, 0.7429, 0.5591], ["O", 0.5717, 0.7039, 0.8035], ["O", 0.0996, 0.2676, 0.5011], ["O", 0.4071, 0.3001, 0.5038], ["Ti", 0.1653, 0.6611, 0.7142], ["Ti", 0.2275, 0.9872, 0.5328], ["O", 0.3745, 0.4937, 0.6063], ["O", 0.4566, 0.337, 0.8752], ["Ti", 0.5964, 0.9745, 0.9006], ["Ti", 0.3863, 0.6513, 0.5919], ["Ti", 0.9603, 0.7838, 0.8402], ["O", 0.39, 0.7259, 0.6404], ["O", 0.0091, 0.7178, 0.5685], ["Ti", 0.6155, 0.2508, 0.604], ["O", 0.8529, 0.3614, 0.4914], ["O", 0.8168, 0.0672, 0.851], ["Ti", 0.9616, 0.5379, 0.9457], ["Ti", 0.3862, 0.3984, 0.5503], ["O", 0.2781, 0.172, 0.9463], ["O", 0.9565, 0.3225, 0.6638], ["O", 0.4409, 0.5218, 0.5274], ["O", 0.4409, 0.3887, 0.6887], ["Ti", 0.0986, 0.3478, 0.876], ["O", 0.4348, 0.3644, 0.7783], ["O", 0.8469, 0.4707, 0.5857], ["O", 0.3566, 0.3762, 0.9777], ["O", 0.8197, 0.7943, 0.8577], ["O", 0.3208, 0.8795, 0.4999], ["Ti", 0.7878, 0.3342, 0.6845], ["O", 0.5892, 0.8952, 0.8533], ["O", 0.2447, 0.0324, 0.5892], ["O", 0.0561, 0.2937, 0.5776], ["O", 0.086, 0.511, 0.6072], ["O", 0.7259, 0.1779, 0.9541], ["O", 0.7076, 0.3482, 0.6357], ["O", 0.6045, 0.6161, 0.9754], ["O", 0.9939, 0.6206, 0.8209], ["Ti", 0.5508, 0.746, 0.857], ["Ti", 0.1813, 0.5606, 0.8199], ["O", 0.3729, 0.8552, 0.9882], ["Ti", 0.6233, 0.5662, 0.9196], ["O", 0.8981, 0.4251, 0.9777], ["Ti", 0.8166, 0.7804, 0.9167], ["Ti", 0.7613, 0.5318, 0.6273], ["Ti", 0.3212, 0.4432, 0.6587], ["O", 0.2874, 0.4759, 0.9165], ["O", 0.657, 0.7197, 0.9018], ["Ti", 0.2485, 0.0685, 0.644], ["Ti", 0.9554, 0.2545, 0.7949], ["P", 0.1535, 0.1425, 0.9387], ["O", 0.877, 0.6067, 0.5083], ["O", 0.5884, 0.1177, 0.6322], ["O", 0.6193, 0.6756, 0.4888], ["O", 0.079, 0.6026, 0.9749], ["O", 0.6528, 0.4154, 0.9428], ["O", 0.217, 0.3379, 0.6447], ["Ti", 0.3885, 0.8267, 0.6835], ["O", 0.9408, 0.5449, 0.7482], ["Ti", 0.0723, 0.372, 0.6285]]}, "definitions": "The barrier for holes is the channel's valence edge less the insulator's, and that for electrons is the insulator's conduction edge less the channel's. By our own rule, the glass's valence edge passes over one filled level for every 20 anions, which in oxides usually puts it 0.2 to 0.7 eV under the highest, and with nitrogen can put it further. Its conduction edge passes over up to as many empty levels that are spread over fewer than ten atoms.", "run_times": ["r²SCAN and HSE06 on the channel's crystal in our DFT code (8 atoms): 28 s on 16 vCPUs (AMD EPYC).", "melt, quench and vibrations of the glass with PET-MAD, 6 runs (107 atoms): 1,741 to 2,108 s each on 4 vCPUs (AMD EPYC).", "r²SCAN relaxation of the glass in our DFT code, 6 runs (107 atoms): 352 to 681 s each on 16 vCPUs (AMD EPYC, Intel Xeon).", "levels of the glass in our DFT code, once with HSE06 and twice with dielectric-dependent PBE0, 6 runs (107 atoms): 315 to 547 s each on 16 vCPUs (AMD EPYC, Intel Xeon).", "melt and quench of the insulator on the channel with PET-MAD, 10 runs (234 atoms): 534 to 1,505 s each on 16 vCPUs (AMD EPYC, Intel Xeon).", "r²SCAN relaxation of the stack in our DFT code, 10 runs (234 atoms): 220 to 837 s each on 16 vCPUs (AMD EPYC, Intel Xeon)."]}